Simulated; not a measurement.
{"formula": "TiO2", "space_group": "Pnma", "property": "effective masses", "method": {"name": "r²SCAN without spin–orbit coupling or phonons, as the bare bands' conductivity masses, averaged over each edge's carriers at 300 K", "program": "The DFT code and BoltzTraP2 26.3.1", "known_error": "In our tests against HSE06 with spin–orbit coupling, r²SCAN's mean masses were 8% off for the electrons of 12 semiconductors and 13% off for the holes of nine, which were mostly too light."}, "notes": ["A carrier's mass is the harmonic mean over directions.", "The distance to the next band is the least at one k-point, among the states within 0.1 eV of the edge.", "Coordinates of k are in the reciprocal axes of the conventional cell.", "The remaining notes are on the crystal's structure and ground state.", "A real form can lie above another if it is made at high pressure or temperature. DFT can also misrank two forms, as r²SCAN puts rutile above anatase, and hcp Co above bcc.", "The gap in r²SCAN is typically 20 to 30% too narrow, by our tests."], "values": {"electron_mass_mₑ": 2.6, "electron_masses_by_direction_mₑ": {"along b": 1.6, "along a": 2.8, "along c": 6.0}, "electron_density_of_states_mass_mₑ": 5.3, "effective_density_of_conduction_states_at_300_K_per_cm3": 3e+20, "conduction_bottom_at": "near k = (0, 0.26, 0)", "distance_to_the_next_conduction_band_eV": 0.07, "hole_mass_mₑ": 2.0, "hole_masses_by_direction_mₑ": {"along a": 1.4, "along c": 1.5, "along b": 6.7}, "hole_density_of_states_mass_mₑ": 3.3, "effective_density_of_valence_states_at_300_K_per_cm3": 1.5e+20, "valence_top_at": "Γ", "distance_to_the_next_valence_band_eV": 0.09}, "measured": ["Measured on TiO2 (anatase, I41/amd): electron mass 1 m_e (approximate).", "Measured on TiO2 (anatase, I41/amd): electron mass 1 m_e (single crystal).", "Measured on TiO2 (anatase, I41/amd): electron mass 1 m_e (smallest effective mass, slightly oxygen-deficient).", "Measured on TiO2 (anatase, I41/amd): hole mass 0.8 m_e.", "Measured on TiO2 (anatase, I41/amd): hole mass 0.8 m_e (298 K)."], "structure": {"cell": {"a": 9.402, "b": 2.96, "c": 4.887}, "sites": [["Ti", "4c", 0.1365, 0.25, 0.0867], ["O", "4c", 0.2648, 0.25, 0.3785], ["O", "4c", 0.4736, 0.25, 0.7074]], "relaxed_in": "r²SCAN", "starting_structure": "a measured one from the Crystallography Open Database"}, "ground_state": {"method": "r²SCAN", "program": "dft", "energy_above_hull_meV_per_atom": 57, "magnetic_order": "none"}, "notes_on_the_results": {"notes": ["The remaining notes are on the crystal's structure and ground state.", "The crystal lies 57 meV per atom above another structure of this formula, a measured one (COD 7206075) in space group I4_1/amd."]}, "run_times": {"this_property": ["r²SCAN single point with band energies, 3 runs (12 atoms, 64 k-points): from 4 s (bands at 6 k-points) to 7 s (bands at 78 k-points) on 4 vCPUs (AMD EPYC), summing to 15 s.", "r²SCAN single point with band energies, 4 runs (12 atoms, 64 k-points): from 5 s (bands at 248 k-points) to 7 s (bands at 320 k-points) on 16 vCPUs (AMD EPYC), summing to 24 s.", "BoltzTraP2, band interpolation and Boltzmann transport (12 atoms, 8 bands, 576 irreducible k-points): 27 s on 4 vCPUs (Intel Xeon).", "Together these used 9.2 vCPU-minutes."]}}